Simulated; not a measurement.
{"material": "amorphous SiO₂/largely crystalline HfO₂ with an oxide layer of 50% U and 50% Zr", "family": "dipole layers between amorphous silica and largely crystalline hafnia", "design": {"dopant": "U", "codopant": "Zr", "share": 50}, "added_cations_1e14_per_cm2": {"U": 3.63, "Zr": 3.63}, "method": "Learned potentials made this structure. NEP89 quenched the two films, and PET-MAD relaxed them, and then, with every mass set to 25 u, melted the middle of the stack at 5000 K, held it at 3200 K for 4.5 ps, cooled it to 1400 K in 9 ps and then to 100 K, and relaxed it. r²SCAN at 500 eV (PAW, Γ point, dipole correction) then relaxed it for up to 12 steps, towards 0.12 eV/Å. Atoms tagged 0 stayed where the potentials put them, and those tagged 2 moved as one body. The undoped stacks' and crystalline oxides' values were calculated beforehand in the DFT code, with the same PAW files. A threshold shift is the vacuum step of a blank, which is the same stack with a layer of HfO₂, less this stack's.", "check_against_measurements": "This method missed its check: for six elements, differences between mean shifts were 0.32 V off, where 0.25 was allowed and predicting no change gives 0.44. That supports a large change's direction, and not its size. The other quantities are unchecked. No measured shift was compared for U. No measured shift was compared for Zr.", "limits": "There is no silicon channel, gate metal or fixed charge, and the layer was put at the interface by hand. The potentials have no explicit long-range electrostatics. PET-MAD's energies favour large dipoles more than r²SCAN's do, so it probably exaggerates differences between layers. The slab's free faces can set its gap. The melt's height is fixed by an assumed volume for each oxide, which the added thickness mostly repeats.", "note": "This is one small glass. Its step scatters from glass to glass by 0.6 to 1.2 V, depending on the layer, so only the mean of many is a prediction. A state's shares are as the DFT code divides it among the atoms, and another division would give other shares.", "zero_of_the_shifts": "The blank only adds HfO₂ to HfO₂, which should shift nothing, yet its vacuum step lies 0.26 ± 0.05 V from that of the stack with no layer, for an unknown cause. So the zero of these shifts is unsure by about that much, and those from the blank were mostly more negative than the measured ones. This layer's mean shift is negative from the blank and positive from the stack with no layer, so the calculation doesn't show which way it moves a threshold.", "threshold_shift_of_all_cells_V": {"mean": -0.184, "standard_error": 0.067, "cells": 123, "mean_from_the_stack_with_no_layer": 0.084}, "r2SCAN": {"vacuum_step_hafnia_less_silica_eV": -1.585, "slab_gap_eV": 1.76, "highest_filled_state_shares": {"Si": 0.0, "O": 0.92, "Hf": 0.02, "Zr": 0.02, "U": 0.04}, "lowest_empty_state_shares": {"Si": 0.0, "O": 0.12, "Hf": 0.0, "Zr": 0.0, "U": 0.87}, "threshold_shift_V": -0.247, "largest_force_left_eV_per_angstrom": 0.105, "dopants": {"U": {"effective_coordination_number": 4.93, "oxygen_bond_angstrom": 2.057, "share_of_its_oxygens_on_Si": 0.1, "share_of_its_oxygens_on_Hf": 0.55}, "Zr": {"effective_coordination_number": 4.58, "oxygen_bond_angstrom": 2.049, "share_of_its_oxygens_on_Si": 0.44, "share_of_its_oxygens_on_Hf": 0.31}}, "Si_O_Si_bridges": 43, "oxygens_on_one_Si": 10, "O_O_bonds": 0}, "structure_from_the_learned_potentials": {"cell_angstrom": [10.5, 10.5, 30.0], "elements": "Si O O O O Si O Si O O O O O O O O Si O O O O Si Si O Si Si Si Si O O O O O O O O O Si O O O Si Si O O O Si O Si Si Si Si O O Si O O O O O O O Si Si O O Si Si O Si O O Hf O O O Hf O O Hf O Hf Hf Hf O O O Hf Hf Hf O O O O O O O O O O O Hf O Hf Hf O O O Hf Hf O Hf O Hf O O O O O Hf Hf O O O O O Hf O O O O Hf Hf O Hf O O O O O O O Hf Hf Zr O O O O O O O Zr O O O O O O O U O O O U U O O O Zr Zr U", "tags": "1111100110011010000000000111011101111111110010011001101101101011000000012121111111212112121212121221222211211111112122222122211122122111222212221111111111111111111111111111", "positions_angstrom": [[1.709, 9.63, 11.391], [6.406, 1.096, 11.602], [2.758, 9.427, 17.16], [0.303, 9.02, 11.91], [4.182, 0.218, 10.423], [8.188, 0.898, 6.872], [1.486, 5.811, 5.224], [4.83, 0.815, 11.791], [0.369, 5.786, 12.47], [5.612, 6.841, 7.22], [10.018, 4.666, 8.483], [8.382, 3.643, 9.81], [8.575, 5.816, 13.908], [2.063, 1.444, 7.844], [8.717, 9.467, 10.485], [3.98, 1.221, 5.895], [5.26, 0.381, 6.466], [0.76, 6.857, 7.539], [5.217, 0.581, 8.066], [10.128, 4.132, 5.976], [8.543, 2.496, 7.199], [6.962, 6.324, 8.019], [1.515, 7.2, 6.133], [6.756, 0.891, 6.06], [4.861, 9.972, 9.174], [1.181, 4.862, 11.403], [9.586, 2.712, 10.457], [1.786, 0.72, 13.777], [9.312, 0.175, 5.898], [4.044, 2.171, 12.146], [7.71, 5.823, 11.429], [2.529, 4.338, 12.169], [3.102, 7.544, 6.346], [1.82, 0.554, 12.193], [4.812, 10.214, 12.97], [2.905, 8.601, 11.786], [6.228, 9.326, 9.771], [10.238, 5.752, 13.993], [1.62, 10.175, 9.872], [10.311, 1.631, 9.435], [6.46, 5.402, 9.276], [7.211, 2.358, 12.2], [1.259, 4.335, 5.937], [4.125, 8.691, 8.481], [1.442, 5.598, 9.933], [7.865, 5.227, 7.153], [2.407, 1.551, 6.213], [8.538, 7.924, 12.499], [7.679, 6.647, 12.81], [0.943, 5.465, 8.36], [9.067, 4.085, 7.232], [7.742, 9.192, 9.226], [7.074, 2.611, 13.786], [0.387, 9.993, 7.763], [9.205, 9.284, 12.042], [0.1, 4.359, 14.726], [1.448, 0.438, 5.517], [8.838, 10.287, 13.264], [6.457, 3.625, 11.449], [7.754, 7.709, 8.451], [0.302, 3.553, 11.075], [8.077, 10.421, 8.218], [7.242, 4.625, 10.465], [3.29, 3.233, 13.104], [0.643, 8.482, 5.58], [5.111, 9.277, 6.141], [0.287, 9.986, 6.139], [4.492, 8.036, 7.024], [2.027, 2.975, 5.48], [0.948, 0.635, 8.764], [1.867, 4.512, 7.44], [2.24, 2.3, 14.035], [8.459, 9.7, 23.238], [3.501, 6.119, 21.122], [4.578, 9.693, 24.724], [0.612, 8.139, 18.796], [10.035, 1.006, 20.622], [8.638, 9.639, 17.458], [0.757, 2.686, 20.719], [0.44, 2.651, 15.629], [0.301, 7.017, 14.87], [4.615, 7.95, 20.722], [0.624, 0.939, 24.335], [2.093, 9.763, 19.305], [7.344, 0.951, 22.955], [0.768, 6.297, 20.694], [8.429, 7.943, 19.331], [5.876, 0.946, 24.348], [7.466, 5.977, 19.319], [3.216, 6.184, 23.244], [3.381, 9.771, 21.062], [1.769, 9.686, 24.762], [5.952, 2.614, 20.615], [4.578, 6.188, 24.726], [5.988, 6.564, 20.517], [1.771, 6.184, 24.763], [4.868, 8.581, 15.329], [7.024, 6.2, 24.776], [1.773, 2.685, 24.762], [0.79, 4.454, 18.983], [4.628, 4.444, 22.76], [0.626, 7.937, 24.339], [4.624, 0.941, 22.763], [0.625, 4.436, 24.338], [2.041, 2.618, 19.085], [6.188, 7.147, 13.37], [4.581, 2.696, 24.717], [5.902, 9.586, 20.587], [7.164, 2.74, 18.907], [10.003, 8.017, 20.661], [0.701, 9.652, 20.857], [4.769, 0.953, 20.551], [3.301, 4.388, 19.09], [9.973, 4.324, 20.64], [9.871, 0.951, 22.751], [8.598, 4.273, 19.123], [9.876, 7.945, 22.755], [4.628, 7.936, 22.766], [9.828, 9.7, 24.709], [5.875, 4.446, 24.35], [8.462, 6.2, 23.244], [8.67, 9.748, 21.062], [7.346, 7.948, 22.958], [7.024, 2.697, 24.77], [7.021, 9.697, 24.768], [7.358, 6.708, 17.431], [4.683, 4.385, 20.578], [5.937, 9.015, 17.753], [2.098, 0.936, 22.947], [9.83, 6.194, 24.717], [8.787, 2.72, 21.193], [8.46, 2.7, 23.24], [3.214, 9.687, 23.245], [3.415, 0.93, 19.013], [7.467, 9.885, 19.289], [10.04, 6.17, 17.395], [9.873, 4.448, 22.754], [2.102, 7.935, 22.954], [7.346, 4.453, 22.96], [2.098, 4.436, 22.949], [3.472, 2.662, 21.043], [9.832, 2.696, 24.711], [5.877, 7.944, 24.353], [3.214, 2.688, 23.24], [6.376, 7.214, 15.677], [8.764, 2.112, 11.727], [8.128, 8.205, 15.421], [6.08, 5.314, 15.506], [2.935, 7.223, 14.352], [4.274, 3.85, 14.174], [3.215, 7.902, 19.266], [8.522, 1.118, 19.249], [8.917, 0.038, 15.284], [1.646, 2.705, 17.137], [6.055, 4.538, 19.083], [6.604, 2.853, 17.048], [2.346, 6.516, 17.111], [8.742, 6.107, 21.068], [2.532, 9.898, 14.378], [0.378, 0.888, 14.537], [1.929, 6.16, 18.994], [4.513, 1.49, 15.894], [0.851, 0.85, 19.015], [6.036, 0.86, 18.759], [1.946, 8.237, 15.687], [9.325, 7.83, 17.146], [6.876, 0.182, 15.735], [9.245, 1.81, 16.143], [0.192, 9.289, 16.068], [4.283, 8.377, 13.275], [5.927, 3.38, 15.251], [5.149, 10.464, 16.741]]}, "structure_after_r2SCAN": {"cell_angstrom": [10.5, 10.5, 30.0], "elements": "Si O O O O Si O Si O O O O O O O O Si O O O O Si Si O Si Si Si Si O O O O O O O O O Si O O O Si Si O O O Si O Si Si Si Si O O Si O O O O O O O Si Si O O Si Si O Si O O Hf O O O Hf O O Hf O Hf Hf Hf O O O Hf Hf Hf O O O O O O O O O O O Hf O Hf Hf O O O Hf Hf O Hf O Hf O O O O O Hf Hf O O O O O Hf O O O O Hf Hf O Hf O O O O O O O Hf Hf Zr O O O O O O O Zr O O O O O O O U O O O U U O O O Zr Zr U", "tags": "1111100110011010000000000111011101111111110010011001101101101011000000012121111111212112121212121221222211211111112122222122211122122111222212221111111111111111111111111111", "positions_angstrom": [[1.786, 9.588, 11.296], [6.456, 1.127, 11.456], [2.901, 9.268, 16.978], [0.389, 8.998, 11.852], [4.185, 0.245, 10.407], [8.188, 0.898, 6.872], [1.486, 5.811, 5.224], [4.92, 0.763, 11.755], [0.485, 5.745, 12.434], [5.612, 6.841, 7.22], [10.018, 4.666, 8.483], [8.349, 3.551, 9.738], [8.626, 5.626, 13.765], [2.063, 1.444, 7.844], [8.738, 9.387, 10.459], [3.98, 1.221, 5.895], [5.26, 0.381, 6.466], [0.76, 6.857, 7.539], [5.217, 0.581, 8.066], [10.128, 4.132, 5.976], [8.543, 2.496, 7.199], [6.962, 6.324, 8.019], [1.515, 7.2, 6.133], [6.756, 0.891, 6.06], [4.861, 9.972, 9.174], [1.231, 4.804, 11.343], [9.578, 2.688, 10.428], [1.821, 0.6, 13.691], [9.312, 0.175, 5.898], [4.156, 2.071, 12.274], [7.884, 5.818, 11.257], [2.56, 4.176, 12.057], [3.102, 7.544, 6.346], [1.912, 0.502, 12.107], [5.007, 10.068, 12.84], [3.002, 8.556, 11.605], [6.23, 9.322, 9.776], [10.281, 5.604, 13.904], [1.674, 10.146, 9.8], [10.299, 1.586, 9.444], [6.442, 5.38, 9.254], [7.232, 2.354, 12.161], [1.259, 4.335, 5.937], [4.125, 8.691, 8.481], [1.493, 5.583, 9.91], [7.865, 5.227, 7.153], [2.407, 1.551, 6.213], [8.758, 7.797, 12.495], [7.813, 6.557, 12.685], [0.943, 5.465, 8.36], [9.067, 4.085, 7.232], [7.741, 9.184, 9.21], [7.026, 2.479, 13.749], [0.387, 9.993, 7.763], [9.282, 9.203, 11.984], [0.156, 4.206, 14.591], [1.448, 0.438, 5.517], [8.83, 10.221, 13.152], [6.515, 3.686, 11.49], [7.754, 7.709, 8.451], [0.286, 3.554, 11.007], [8.077, 10.421, 8.218], [7.276, 4.599, 10.402], [3.276, 3.147, 13.094], [0.643, 8.482, 5.58], [5.111, 9.277, 6.141], [0.287, 9.986, 6.139], [4.492, 8.036, 7.024], [2.027, 2.975, 5.48], [0.948, 0.635, 8.764], [1.867, 4.512, 7.44], [2.198, 2.195, 13.968], [8.378, 9.498, 22.963], [3.426, 5.91, 20.827], [4.497, 9.492, 24.449], [0.646, 7.981, 18.58], [10.001, 0.799, 20.37], [8.718, 9.469, 17.184], [0.698, 2.477, 20.517], [0.473, 2.498, 15.477], [0.263, 6.828, 14.881], [4.59, 7.758, 20.46], [0.543, 0.737, 24.06], [2.072, 9.566, 19.072], [7.262, 0.75, 22.68], [0.703, 6.089, 20.427], [8.458, 7.75, 19.036], [5.794, 0.744, 24.073], [7.478, 5.786, 19.071], [3.135, 5.982, 22.969], [3.338, 9.575, 20.8], [1.688, 9.484, 24.487], [5.899, 2.392, 20.381], [4.497, 5.986, 24.45], [5.949, 6.39, 20.218], [1.689, 5.982, 24.488], [4.772, 8.358, 15.107], [6.942, 5.998, 24.501], [1.692, 2.483, 24.486], [0.828, 4.216, 18.791], [4.547, 4.242, 22.485], [0.545, 7.735, 24.064], [4.543, 0.74, 22.488], [0.544, 4.235, 24.063], [2.04, 2.423, 18.909], [6.308, 7.055, 13.206], [4.5, 2.494, 24.442], [5.865, 9.367, 20.27], [7.189, 2.537, 18.753], [9.984, 7.833, 20.404], [0.66, 9.472, 20.632], [4.755, 0.725, 20.291], [3.317, 4.228, 18.792], [9.949, 4.128, 20.381], [9.79, 0.749, 22.476], [8.617, 4.093, 18.839], [9.794, 7.743, 22.48], [4.547, 7.734, 22.491], [9.747, 9.498, 24.434], [5.794, 4.244, 24.075], [8.38, 5.998, 22.969], [8.614, 9.541, 20.785], [7.265, 7.746, 22.683], [6.943, 2.496, 24.495], [6.94, 9.496, 24.492], [7.489, 6.486, 17.166], [4.651, 4.194, 20.312], [5.962, 8.777, 17.434], [2.016, 0.735, 22.672], [9.748, 5.993, 24.442], [8.689, 2.53, 20.884], [8.378, 2.499, 22.964], [3.133, 9.486, 22.97], [3.43, 0.723, 18.75], [7.486, 9.656, 18.981], [10.182, 5.975, 17.377], [9.792, 4.246, 22.479], [2.021, 7.733, 22.679], [7.265, 4.251, 22.684], [2.017, 4.234, 22.674], [3.409, 2.476, 20.747], [9.75, 2.494, 24.436], [5.796, 7.742, 24.078], [3.133, 2.486, 22.965], [6.394, 7.099, 15.528], [8.798, 2.143, 11.746], [8.191, 8.026, 15.22], [6.076, 5.224, 15.349], [2.856, 7.12, 13.978], [4.152, 3.831, 14.211], [3.198, 7.704, 19.016], [8.524, 0.889, 18.968], [8.889, -0.046, 15.174], [1.692, 2.509, 16.949], [6.081, 4.332, 18.892], [6.593, 2.687, 16.889], [2.423, 6.346, 16.89], [8.682, 5.91, 20.803], [2.642, 9.806, 14.242], [0.411, 0.68, 14.454], [1.93, 5.958, 18.753], [4.487, 1.329, 15.697], [0.858, 0.667, 18.793], [6.044, 0.645, 18.494], [2.11, 8.078, 15.465], [9.431, 7.587, 16.852], [6.824, 0.004, 15.529], [9.242, 1.696, 15.995], [0.412, 9.058, 15.95], [4.4, 8.249, 13.033], [5.864, 3.276, 15.167], [5.107, 10.308, 16.55]]}, "run_times": ["melt and quench of 2 cells with the learned potential PET-MAD, 64 runs (172 atoms): 4,223 to 6,069 s each on 4 vCPUs (AMD EPYC).", "r²SCAN relaxation, 127 runs (172 atoms): 439 to 5,403 s each on 16 vCPUs (AMD EPYC, Intel Xeon).", "HSE06 single point, 4 runs (172 atoms): 706 to 1,193 s each on 16 vCPUs (AMD EPYC, Intel Xeon)."]}